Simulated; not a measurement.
{"formula": "RhIr5", "space_group": "P4/mmm", "property": "electric field gradients and quadrupole couplings", "method": {"name": "r²SCAN", "program": "dft", "known_error": "In our tests on 74 crystals, 83 quadrupole couplings of various elements lay typically 10% from the measured ones, and within 25% four times in five, though small ones can be far off."}, "notes": ["Spin–orbit coupling is left out, which can move the gradients at and beside Ir. In our tests it moved some heavy elements' by next to nothing, and Bi's in Bi₂Se₃ by over half."], "caution": "Some of these results are doubtful; see the notes after them.", "values": {"sites": null}, "structure": {"cell": {"a": 2.713, "c": 11.511}, "sites": [["Rh", "1a", 0, 0, 0], ["Ir", "1d", 0.5, 0.5, 0.5], ["Ir", "2g", 0, 0, 0.3322], ["Ir", "2h", 0.5, 0.5, 0.167]], "relaxed_in": "r²SCAN", "starting_structure": "a calculated one from the Alexandria database"}, "ground_state": {"method": "r²SCAN", "program": "dft", "energy_above_hull_meV_per_atom": 6, "magnetic_order": "none"}, "notes_on_the_results": {"notes": ["The gradients are for atoms at rest. Vzz is the tensor's principal value of largest size, in 10²¹ V/m², and η its asymmetry. C_Q is the size of eQVzz/h, for ¹⁹¹Ir, which has spin 3/2 and Q = +816 mb (Stone, IAEA, INDC(NDS)-0833, 2021). A site's number counts its element's sites in the structure's order. None is given as a value, since a gradient at Ir didn't settle.", "At Ir1, Vzz = +0.21 along c and η = 0, so ¹⁹¹Ir has C_Q = 4.20 MHz and its NQR line at 2.10 MHz. A coarser mesh of k-points changes it by 24%.", "The gradient at Ir2 didn't settle, since its Vzz of about −0.30 changes by 0.17 on a coarser mesh of k-points.", "At Ir3, Vzz = +1.15 along c and η = 0, so ¹⁹¹Ir has C_Q = 22.6 MHz and its NQR line at 11.3 MHz. A coarser mesh of k-points changes it by 11%.", "By Löwdin's projections, Ir1's d orbitals hold 7.86 electrons, and dxy + dx²−y² − (dxz + dyz)/2 − dz² is 0.00, with z along the axis of Vzz; Ir3's d orbitals hold 7.85 electrons, and dxy + dx²−y² − (dxz + dyz)/2 − dz² is −0.01, with z along the axis of Vzz. These counts move charge from anions to cations, so they compare only between sites with like neighbours, and to about 0.03 electron. A positive imbalance makes Vzz more positive, but uneven p orbitals, which aren't counted, often outweigh it.", "Vzz at other sites: Rh −0.49.", "At another element's site that isn't called unsure, a coarser mesh of k-points may change the gradient by up to a quarter, or by 0.04 × 10²¹ V/m² where it is small."]}, "run_times": {"this_property": ["r²SCAN single point with electric field gradients (6 atoms, 4,410 k-points, 800 eV cutoff): 32 s on 16 vCPUs (AMD EPYC).", "r²SCAN single point with electric field gradients (6 atoms, 2,166 k-points, 800 eV cutoff): 94 s on 4 vCPUs (AMD EPYC).", "r²SCAN single point (6 atoms, 972 k-points): 18 s on 4 vCPUs (AMD EPYC).", "Together these used 16 vCPU-minutes."]}}